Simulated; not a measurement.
{"formula": "Ca2PtO4", "space_group": "Pbam", "property": "lattice thermal conductivity", "of": {"temperature_K": 300}, "method": {"name": "the phonons' Boltzmann equation with three-phonon, four-phonon and isotope scattering, and wave-like tunnelling between branches, on forces from r²SCAN", "program": "The DFT code, phono3py 4.13 and FourPhonon 1.3, with our own scripts for the force constants", "known_error": "In our test of r²SCAN near 300 K on 44 crystals that are bonded in three dimensions, it lay typically 13% above single crystals' measured values and 50% above polycrystals', and one in ten was off by a factor of 2."}, "notes": ["The conductivity is a mean over directions, for the perfect lattice as it is at 0 K, whether or not that survives to this temperature.", "The force constants were fitted to the forces in 100 randomly displaced supercells, with Born charges found by perturbation theory with r²SCAN.", "The strongest bonds set the cubic forces' share, which says little of a loosely held atom.", "The carriers' medians are weighted by the heat that each mode carries, and that of the free path needn't be the product of the other two. These medians follow whichever modes still carry the heat, so more scattering can raise them.", "The carriers' speed along a direction is only its part that way, and the figures that name no direction are of the mean.", "Branches are counted from the lowest at each wavevector.", "The phonons' mesh has 675 wavevectors, and a listed mode's share of the heat is that of all its equivalent wavevectors together. The modes nearest Γ also stand for the longer waves that the mesh misses, so their shares, and those of the lowest frequencies, depend on the mesh.", "Tunnelling between branches is in the conductivity, and is left out of the shares of the heat and of the medians.", "The grains' walls are taken to scatter every phonon. The values by axis within one grain include tunnelling.", "The crystal is taken as perfectly ordered, and any mixing of its elements on one kind of site, as in a solid solution, would usually lower the conductivity, and greatly if their masses differ widely.", "An element's sites are numbered in the order in which the structure lists them.", "Wavevectors q are in the reciprocal axes of the conventional cell.", "The values leave out spin–orbit coupling.", "The remaining notes are on the crystal's structure and ground state.", "In our tests on compounds of Rh, Ir, Pd, Pt or Au with oxygen or a halogen, the gap in r²SCAN was typically 30 to 50% narrower than HSE06's, which may itself be too wide."], "values": {"conductivity_W_per_m_K": 17, "conductivity_by_axis_W_per_m_K": {"a": 8.4, "b": 11, "c": 30}, "isotopically_pure_conductivity_W_per_m_K": 17, "conductivity_in_100_nm_grains_W_per_m_K": 10, "conductivity_by_axis_within_one_100_nm_grain_W_per_m_K": {"a": 5.8, "b": 5.2, "c": 19}, "frequency_below_which_heat_is_carried_in_100_nm_grains_cm-1": {"50%": 122, "90%": 301}, "percent_of_heat_by_the_lowest_three_branches_in_100_nm_grains": 40, "lattice_thermal_diffusivity_mm2_per_s": 6.4, "isochoric_heat_capacity_MJ_per_m3_K": 2.58, "heat_carriers": {"median_free_path_nm": 42, "median_speed_km_per_s": 3.1, "median_lifetime_ps": 13, "percent_of_heat_capacity_that_carries_half_the_heat": 1.8}, "heat_carriers_along_the_best_direction": {"median_speed_km_per_s": 2.9, "median_lifetime_ps": 10, "percent_of_heat_capacity_that_carries_half_the_heat": 1.7}, "heat_carriers_along_the_worst_direction": {"median_speed_km_per_s": 2.0, "median_lifetime_ps": 10, "percent_of_heat_capacity_that_carries_half_the_heat": 1.2}, "frequency_below_which_heat_is_carried_cm-1": {"50%": 85, "90%": 241}, "percent_of_heat_by_frequency_cm-1": {"0 to 50": 30, "50 to 100": 29, "100 to 150": 18, "150 to 200": 8, "200 to 250": 6, "250 to 300": 3, "300 to 350": 2, "over 350": 4}, "percent_of_heat_by_branch": {"1": 25, "2": 15, "3": 18, "4": 8, "5": 6, "6": 3, "7 to 42": 25}, "modes_that_carry_the_most_heat": [{"branch": 1, "at": "q = (0, 0, 1/15)", "equivalent_wavevectors": 2, "frequency_cm-1": 21, "speed_km_per_s": 3.1, "lifetime_ps": 640, "percent_of_heat": 5.1}, {"branch": 1, "at": "q = (0, 1/5, 0)", "equivalent_wavevectors": 2, "frequency_cm-1": 22, "speed_km_per_s": 3.0, "lifetime_ps": 610, "percent_of_heat": 4.8}, {"branch": 3, "at": "q = (0, 0, 1/15)", "equivalent_wavevectors": 2, "frequency_cm-1": 47, "speed_km_per_s": 6.7, "lifetime_ps": 91, "percent_of_heat": 3.4}, {"branch": 3, "at": "q = (0, 1/5, 1/15)", "equivalent_wavevectors": 4, "frequency_cm-1": 58, "speed_km_per_s": 6.0, "lifetime_ps": 54, "percent_of_heat": 2.7}, {"branch": 2, "at": "q = (1/9, 1/5, 1/15)", "equivalent_wavevectors": 8, "frequency_cm-1": 44, "speed_km_per_s": 3.7, "lifetime_ps": 40, "percent_of_heat": 1.3}, {"branch": 3, "at": "q = (0, 1/5, 0)", "equivalent_wavevectors": 2, "frequency_cm-1": 37, "speed_km_per_s": 5.2, "lifetime_ps": 56, "percent_of_heat": 1.3}, {"branch": 3, "at": "q = (1/9, 1/5, 1/15)", "equivalent_wavevectors": 8, "frequency_cm-1": 66, "speed_km_per_s": 5.2, "lifetime_ps": 19, "percent_of_heat": 1.3}, {"branch": 2, "at": "q = (1/9, 0, 1/15)", "equivalent_wavevectors": 4, "frequency_cm-1": 36, "speed_km_per_s": 3.8, "lifetime_ps": 58, "percent_of_heat": 1.1}], "heat_capacity_weighted_anharmonic_linewidth_percent_of_frequency": 1.1, "cubic_forces_at_classical_thermal_displacements_percent_of_harmonic": 15, "four_phonon_percent_of_heat_carrying_phonons_scattering": 7, "tunnelling_percent_of_conductivity": 2}, "structure": {"cell": {"a": 5.736, "b": 9.49, "c": 3.226}, "sites": [["Ca", "4g", 0.0781, 0.3154, 0], ["Pt", "2b", 0, 0, 0.5], ["O", "4g", 0.2127, 0.048, 0], ["O", "4h", 0.137, 0.8026, 0.5]], "relaxed_in": "r²SCAN", "starting_structure": "a calculated one from the Open Quantum Materials Database"}, "ground_state": {"method": "r²SCAN", "program": "dft", "energy_above_hull_meV_per_atom": 0, "magnetic_order": "none"}, "notes_on_the_results": {"notes": ["The conductivity would be 8% higher without four-phonon scattering, and 3% lower in the relaxation-time approximation.", "Our own correction for the longest sound waves, which phono3py's mesh samples poorly, gives 12% of the conductivity.", "By the fitted force constants, the lowest optical mode at Γ is 98 cm⁻¹, moving the atoms mostly along a, with 83% of its kinetic energy on Pt and 16% on O (14% on O1); and the lowest mode of the waves that double the cell, at q = (0, 1/2, 0), is 53 cm⁻¹, moving the atoms mostly along c, with 56% of its kinetic energy on Pt, 25% on Ca and 19% on O. A mode can be low because its atoms are heavy, so these shares needn't show which atom is held most loosely.", "A separate calculation of its harmonic spectrum, by frozen waves, found no imaginary mode at its own wavevectors."]}, "run_times": {"this_property": ["Drawing of randomly displaced supercells: 3 s on 4 vCPUs (AMD EPYC).", "r²SCAN single point, 86 runs: from 8 s (56 atoms, 2×2×2 k-mesh) to 26 s (42 atoms, 36 k-points) on 16 vCPUs, summing to 19 min.", "r²SCAN single point, 18 runs (42 atoms): from 21 s (10 k-points) to 26 s (12 k-points) on 4 vCPUs (AMD EPYC), summing to 7.4 min.", "r²SCAN DFPT permittivity and Born charges with their ground state (14 atoms, 135 k-points, further k-points of its own for the field's response): 18 s on 16 vCPUs (AMD EPYC).", "phono3py and FourPhonon, phonon Boltzmann transport with three-phonon scattering and randomly sampled four-phonon processes, after a fit of force constants to given forces (14 atoms, 675 three-phonon q-points): 4.5 min on 16 vCPUs (Intel Xeon).", "Together these used 7.0 vCPU-hours."]}}